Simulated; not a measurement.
{"formula": "Ca8MgZn2", "space_group": "C2/m", "property": "magnetic moments under pressure", "method": {"name": "r²SCAN, from cells of slightly less and more volume with the shape and atoms relaxed, at 0 K", "program": "dft", "known_error": "In our tests of r²SCAN on three strongly magnetic metals, the net moment's fall with pressure was within 12% of the measured one in two of them, but three times too small in YFe₂, and in 29 crystals whose d ln m/d ln V was 1 or more, another meta-GGA found no magnetic order in half, and typically differed by a factor of two in the rest."}, "notes": ["The remaining notes are on the crystal's structure and ground state.", "r²SCAN can give a metal moments that are too large, or that the real one lacks, and can choose the wrong order."], "structure": {"cell": {"a": 18.617, "b": 3.984, "c": 10.56, "beta": 102.7}, "sites": [["Ca", "4i", 0.1617, 0, 0.5127], ["Ca", "4i", 0.1718, 0, 0.9096], ["Ca", "4i", 0.3556, 0, 0.8029], ["Ca", "4i", 0.4717, 0, 0.3092], ["Mg", "2a", 0, 0, 0], ["Zn", "4i", 0.2745, 0, 0.2684]], "relaxed_in": "r²SCAN", "starting_structure": "a calculated one from the Alexandria database"}, "values": {"log_moment_slope_with_log_volume": 0.11, "hydrostatic_bulk_modulus_GPa": 21.6}, "ground_state": {"method": "r²SCAN", "program": "dft", "energy_above_hull_meV_per_atom": 42, "magnetic_order": "ferromagnetic", "kind_of_order_is_decided_in_this_method": false}, "notes_on_the_results": {"notes": ["With 2% less and more volume (steps of 0.02 in ln V), and the shape and atoms relaxed, in the same magnetic order, the pressure changes by +0.45 and −0.42 GPa, which is a bulk modulus of 21.6 GPa. Each 1% of volume changes a by 0.36%, b by 0.36% and c by 0.30%, and the angles too.", "The integral of the spin density's size, which is 0.26 μB per atom, changes by −0.21% when squeezed and by +0.22% when stretched, so d ln m/d ln V is 0.11. The net moment changes by +0.005 and −0.010 μB per formula unit."]}, "run_times": {"this_property": ["r²SCAN relaxation in a fixed cell, 9 runs (11 atoms, 300 k-points, spin-polarised): from 57 s (2 steps) to 2.8 min (3 steps) on 16 vCPUs, summing to 15 min."]}}